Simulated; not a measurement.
{"film": "amorphous InGaZnO₄ of low density (5.53 g/cm³)", "defect": "an added water molecule", "series": "Water molecules in amorphous InGaZnO₄ of low density (5.53 g/cm³), from site to site", "method": "Plane-wave PAW DFT in our DFT code, at the one k-point (¼, ¼, ¼) and at the film's own fixed lattice. r²SCAN found the structures, with the middle of a smooth cutoff at 330 eV in the searches and then at 540 eV. HSE06, DD-PBE0 and HISS are single points at those structures, at 510 eV. DD-PBE0 has 1/ε∞ = 0.292 of exact exchange, by the film's calculated ε∞, and HISS is a double range-separated hybrid. An even number of electrons was relaxed without spin, and then tested for a lower magnetic state in r²SCAN, but not in the hybrids. \"HSE06, relaxed\" is no single point, but has each structure converged again in HSE06. At each charge DFT relaxed starting structures about the site. Where a first round of those gave a form of the wanted sort, with an even number of electrons, a learned potential proposed more. The lowest form of that sort was taken, which needn't be the lowest in the cell. Where hops were searched, it then settled, step by step, into any lower minimum that it reaches with its charge kept, either over less than 0.2 eV or, if that minimum is no hop away, by a way no higher than its lowest hop. The film wasn't annealed about it. Only the neutral molecule was searched, whole or split into two hydroxyls. For those, each H in turn was also tried on every O within 6 Å of the chosen one, so they needn't be neighbours. The first starts lay within about 3.5 Å of the chosen O, and were followed wherever they relaxed to. No dispersion correction was added, which would lower a molecule's energy in the film. Its turning and rattling are treated as harmonic vibrations, which is crude in a wide void. A formation energy counts from the free molecule at rest. The edges are from a 2×2×2 mesh through Γ. Electrons that spread over more than a quarter of the atoms are the band's, and give no value. Atoms' charges and spins, lengths and harmonic wavenumbers are r²SCAN's, the last with all but the defect's own atoms held. A free energy adds the ideal gases, those atoms' modes and an O₂'s spin states, less the chosen O's three modes for each O of the film that those atoms include or replace, and no other change in the film's vibrations or edges. To see whether the glass itself had relaxed, each of r²SCAN's forms was undone and relaxed, which can miss a gain. A form one hop away wasn't, and may include one. It's the end of a hop that was recorded, and others may end lower. In, Ga and Zn count as bonded to O, F or N within 2.65, 2.35 and 2.5 Å, and to Cl within 0.35 more. Two anions are bonded within 2.1 Å, or 2.3 with Cl. A metal's count of O leaves out an added O₂. Its bond to O is broken or made if it passes that length by 0.15 Å on both sides. Coordinates are in Å from the middle of the defect's anions, or from the O that has most of a lone hole, as are a form's distances to the chosen site and to other forms. The film's change leaves out any atom that is added or taken out, with its bonds.", "film's_making": "The film is modelled by 8 cubic, periodic and stoichiometric cells of 168 atoms, with no surface and no hydrogen of their own. A learned potential cooled each from a melt, at 10 K/ps from 1,900 to 700 K, in a swollen box that it then released, which left it less dense, with wider voids. r²SCAN relaxed the cells to zero pressure, though a cube keeps a shear stress of about 1 GPa, and aged them: it put a vacancy (neutral, and +2) or a proton at each O, or a hydride beside each metal atom, relaxed, undid that and relaxed again, and kept any form that was over 0.04 eV lower with no O–O or metal–metal bond. A wider search can still find lower ones. A sputtered or ALD film isn't made so, and its structure may differ.", "known_errors": "At 30 sites of ten such defects in three compositions, r²SCAN's search was repeated with up to twice the starts and other random shakes. Of their 55 forms, 51 kept their energy within 0.05 eV. The other four differed by 0.3 to 0.5 eV (20 to 35% of r²SCAN's mean gap), two each way, so a search can miss a lower form. In cells four times as large, relaxed again in r²SCAN at the lower cutoff and with no new search, 55 formation energies moved by 0.13 eV, and 39 levels by 0.12 (root mean squares; both about 9% of that gap). Those of charged added O, of two holes and of two trapped electrons moved by up to 0.5. At the same structures, 16 r²SCAN levels differed in VASP by 0.04 eV, and 47 formation energies by 0.08 (root mean squares; 3 and 6% of that gap).", "lab_check": "No energy or level of this defect in an amorphous film was compared with a measurement, so those and their trends with composition are unchecked. In crystals, the enthalpies of making Zn(OH)₂, GaOOH and In(OH)₃ from their metals' oxides and water vapour were compared with measured ones, at 298 K and with r²SCAN's harmonic modes. HSE06's were 20% off (0.14 eV for each H₂O; a root mean square), within our bar of 0.2 eV, DD-PBE0's 19%, HISS's 18% and r²SCAN's 6%. HSE06's changes between metals were off by 97% of the measured changes (0.2 eV), which misses our bar of 50%, mostly as it binds GaOOH's water too weakly. The other hybrids' were about as far off, and r²SCAN's by 25%.", "cell": {"atoms": "In24 Ga24 Zn24 O96", "side_Å": 12.94, "film's_density_g/cm³": 5.53}, "site": "cell 2, site 116, an O that was chosen beside its cell's widest void", "cell's_gap_eV": {"r²SCAN": 1.25, "HSE06": 2.41, "DD-PBE0": 3.51, "HISS": 3.3, "HSE06, relaxed": 2.49}, "charges": [{"charge": "0", "starting_structures": "175", "it_is": "two hydroxyls", "its_anions": [{"atom": "O", "its_metals_(and_how_many_O_each_has)": "Zn at 1.92 Å (4 O), In at 2.13 Å (5 O)", "Bader_charge_e": -1.29}, {"atom": "O", "its_metals_(and_how_many_O_each_has)": "Zn at 1.89 Å (4 O), Zn at 1.93 Å (4 O)", "Bader_charge_e": -1.26}], "hydrogen": [{"nearest_O_Å": 0.973, "next_O_Å": 1.97, "between_those_O_Å": 2.9, "nearest_O's_metals": "Zn at 1.89 Å (4 O), Zn at 1.93 Å (4 O)", "other_H_Å": 3.933, "Bader_charge_e": 0.61}, {"nearest_O_Å": 0.977, "next_O_Å": 1.86, "between_those_O_Å": 2.79, "nearest_O's_metals": "Zn at 1.92 Å (4 O), In at 2.13 Å (5 O)", "other_H_Å": 3.933, "Bader_charge_e": 0.62}], "from_the_chosen_site_Å": 3.08, "film's_change": {"furthest_move": "O by 1.51 Å", "move_over_0.5_Å": "1 O", "bonds_broken": "1 Zn–O"}, "its_own_atoms'_wavenumbers_cm⁻¹": [3573, 3469, 1055, 986, 764, 654, 569, 465, 442, 380, 188, 148], "formation_energy_eV": {"r²SCAN": -1.13, "HSE06": -0.82, "DD-PBE0": -0.86, "HISS": -0.94, "HSE06, relaxed": -0.82}, "to_add_for_a_free_energy_eV": {"against": "0.01 bar of H₂O", "100 °C": 0.84}, "lowest_form_of_the_other_sort": {"it_is": "a whole molecule", "its_anions": [{"atom": "O", "its_metals_(and_how_many_O_each_has)": "Zn at 2.02 Å (4 O)", "Bader_charge_e": -1.29}], "hydrogen": [{"nearest_O_Å": 1.023, "next_O_Å": 1.56, "between_those_O_Å": 2.54, "nearest_O's_metals": "Zn at 2.02 Å (4 O)", "other_H_Å": 1.559, "Bader_charge_e": 0.64}, {"nearest_O_Å": 0.992, "next_O_Å": 1.67, "between_those_O_Å": 2.61, "nearest_O's_metals": "Zn at 2.02 Å (4 O)", "other_H_Å": 1.559, "Bader_charge_e": 0.61}], "from_the_chosen_site_Å": 2.43, "film's_change": {"furthest_move": "O by 0.24 Å"}, "its_own_atoms'_wavenumbers_cm⁻¹": [3163, 2642, 1706, 1040, 927, 801, 448, 242, 199], "formation_energy_eV": {"r²SCAN": -0.81, "HSE06": -0.53, "DD-PBE0": -0.58, "HISS": -0.65, "HSE06, relaxed": -0.53}, "to_add_for_a_free_energy_eV": {"against": "0.01 bar of H₂O", "100 °C": 0.84}}}], "two_hydroxyls_over_the_whole_molecule_eV": {"r²SCAN": -0.32, "HSE06": -0.29, "DD-PBE0": -0.29, "HISS": -0.28, "HSE06, relaxed": -0.29}, "note_on_the_runs": "A run of rough relaxations has up to four, with the time of all and the steps of the longest.", "run_times": ["rough r²SCAN relaxations of a search, in our DFT code, 46 runs (168 to 171 atoms): 77 to 2,368 s each on 4 vCPUs (AMD EPYC, Intel Xeon).", "relaxations with a learned potential, and not DFT (171 atoms): 7 s on one shared H100.", "r²SCAN relaxation and single point, in our DFT code, 3 runs (168 to 171 atoms): 222 to 609 s each on 8 vCPUs (AMD EPYC, Intel Xeon).", "single points in HSE06, DD-PBE0, HISS, with the search for lower states, in our DFT code, 2 runs (171 atoms): 41 to 63 s each on one H100.", "HSE06 relaxation and single point, in our DFT code, 2 runs (171 atoms): 24 to 28 s each on one H100.", "r²SCAN force constants by finite differences, in our DFT code, 3 runs (168 to 171 atoms): 291 to 1,085 s each on 8 vCPUs (AMD EPYC, Intel Xeon).", "the molecule H₂O in each method, with its modes, in our DFT code (3 atoms): 163 s on 8 vCPUs (AMD EPYC).", "rough r²SCAN relaxations of a search, in our DFT code (168 atoms): 52 s on 8 vCPUs (Intel Xeon).", "single points in HSE06, DD-PBE0, HISS, with the search for lower states, in our DFT code (168 atoms): 53 s on one H200.", "HSE06 relaxation and single point, in our DFT code (168 atoms): 19 s on one H200.", "single points in r²SCAN, HSE06, DD-PBE0, HISS, with the search for lower states, in our DFT code (168 atoms): 119 s on one H200.", "single points in HSE06, with the search for lower states, in our DFT code (168 atoms): 36 s on one H200."]}